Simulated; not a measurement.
{"molecule": "AlMe(OSiH3)", "what": "The cross section and rate for the ionisation of methyl(siloxo)aluminium by electrons, with its polarisability, in the gas", "formula": "CH6AlOSi", "ligands": {"Me": "methyl", "OSiH3": "siloxo"}, "about": "Each species is calculated as one molecule in vacuum, in its lowest form found. Molecules are chosen to fill series, and some have never been made.", "series": ["The ions of MMe(OSiH3), in the gas", "The ions of Al(OSiH3)X, in the gas", "The ions of AlMeX, in the gas", "The ions of AlMeₙ(OSiH3), in the gas"], "method": {"structure": "The lowest form found of the neutral, a doublet, from starts that the learned potential OrbMol-v2 proposed. It was relaxed in ωB97X-D3(BJ), in PySCF.", "cross_section": "The binary-encounter-Bethe (BEB) model of Kim and Rudd (Phys. Rev. A 50, 3954), a formula with no fitted constant, on the binding and kinetic energies of Hartree–Fock orbitals from PySCF 2.15.1. Those are in def2-TZVP. The level with the largest share (97%) of the orbital that ωB97X-D3(BJ)'s ion lacks is moved to ωB97M-V's vertical ionisation energy, as is any that lies above that, and the others keep Hartree–Fock's energies, which are often too deep. The rates depend strongly on those levels, so they're rougher than the peak. It's the total over all the ions that a collision gives, but leaves out excitation followed by autoionisation. Orbitals of like energies are listed together. Atoms beyond Ne have that basis uncontracted, and SBKJC core potentials, after Huo and Kim (Chem. Phys. Lett. 319, 576). Ionisation from those cores is left out.", "on_G₀W₀'s_levels": "The same sum, on ωB97X-D3(BJ)'s orbitals in that basis, with their binding energies from PySCF's G₀W₀ (density-fitted, by analytic continuation), and with no level moved. Each estimates a band of the photoelectron spectrum, without spin–orbit coupling, though beyond about 20 eV a real band often breaks up into satellites. Levels that DFT puts deeper than 40 eV only keep DFT's energies, and are marked so. A level's make-up is Löwdin's, in the free atoms' orbitals. Each spin has levels of its own, which only roughly stand for the ion's multiplets.", "dipole_and_polarisability": "ωB97M-V without its VV10 term, in PySCF, with all electrons in x2c-TZVPPall and diffuse functions. The polarisability is the electronic part alone, from the dipole in small static fields."}, "checks_against_measurements": ["On 13 measured peak cross sections of main-group molecules (etchants, CO2 and halides of Si, Ga, Ge and Sn), BEB on Hartree–Fock's levels is off by a mean of 1.54 Å² (20.6%), and it misses the limits that were set beforehand (20% in values, 50% in their differences, and 85% of those with the right sign). Its mean signed error is -9.8%, and its largest is 3.71 Å². Its differences between related molecules are 38% off, and 10 of the 11 that are clearly not zero have the right sign. On those 13, BEB on G₀W₀'s levels is off by 22.7%, and misses the limits too. On 7 more (alcohols, oxides of nitrogen and C2H2), which are too few to judge, the two are off by 12.5% and 20.6%, or 16.1% and 19.5% with a rough value for SiMe4.", "The rates, and the cross sections away from the peak, aren't checked.", "On 240 measured photoelectron bands up to 20 eV, of 50 small closed-shell molecules with no metal (matched in order), G₀W₀ is off by a mean of 0.24 eV (1.6%) and at most 1.0 eV, which passes the limit of 3% that was set beforehand. On 58 measured first bands of closed shells, many with heavy atoms, G₀W₀ is off by a mean of 0.15 eV (1.3%) and at most 0.5 eV, which passes the limit of 3% that was set beforehand. Radicals' aren't checked.", "On 16 measured polarisabilities (of hydrides, halides, three metallocenes and OsO4), ωB97M-V is off by a mean of 0.31 Å³ (3.6%), which passes the limit of 6% that was set beforehand, as do its trends. It had no case like this one, so this counts as unchecked."], "vertical_ionisation_energy_eV": {"ωB97M-V": 7.36, "PBE0-D3(BJ)": 7.54, "r²SCAN-D4": 7.56, "B2GP-PLYP-D3(BJ)": 7.44, "CCSD(T)": 7.46}, "Hartree–Fock_orbitals_[binding_eV,kinetic_eV,electrons]": [[8.1, 16.6, 1, "moved to the ionisation energy"], [11.6, 24.1, 1], [12.2, 27.1, 4], [12.8, 24.6, 1], [14.7, 32.2, 4], [15.0, 34.4, 4], [16.4, 31.3, 2], [20.0, 29.0, 2], [25.1, 32.1, 2], [35.3, 72.0, 2], [304.7, 435.9, 2], [558.8, 794.4, 2]], "BEB_cross_section_Å²": {"8 eV": 0.13, "10 eV": 0.534, "12 eV": 0.892, "15 eV": 2.05, "20 eV": 4.73, "30 eV": 8.36, "50 eV": 11.0, "70 eV": 11.4, "100 eV": 10.9, "200 eV": 8.4, "500 eV": 4.83, "1000 eV": 2.9}, "its_peak": {"eV": 68, "Å²": 11.4}, "BEB_rate_coefficient_for_Maxwellian_electrons_m³_per_s": {"kT = 2 eV": {"value": 6.2e-16, "with_the_methods'_highest_and_lowest_ionisation_energies": [5.5e-16, 6.2e-16]}, "kT = 3 eV": {"value": 3.5e-15, "with_the_methods'_highest_and_lowest_ionisation_energies": [3.3e-15, 3.5e-15]}, "kT = 5 eV": {"value": 1.9e-14, "with_the_methods'_highest_and_lowest_ionisation_energies": [1.8e-14, 1.9e-14]}, "kT = 10 eV": {"value": 8.7e-14, "with_the_methods'_highest_and_lowest_ionisation_energies": [8.5e-14, 8.7e-14]}}, "on_G₀W₀'s_levels": {"G₀W₀_levels_[binding_eV,kinetic_eV,electrons,make-up]": [[7.8, 18.6, 1, "35% Al 3p, 35% Al 3s"], [11.4, 26.2, 1, "50% C 2p"], [11.5, 32.9, 3, "41% H 1s, 35% O 2p"], [11.6, 31.0, 1, "46% H 1s, 32% O 2p"], [12.0, 26.3, 1, "59% C 2p"], [13.6, 35.1, 4, "47% O 2p, 21% Si 3p"], [14.2, 26.8, 4, "52% C 2p, 34% H 1s"], [15.3, 33.8, 2, "42% O 2p, 25% H 1s"], [18.4, 25.9, 2, "36% O 2p, 32% Si 3s"], [22.2, 32.9, 2, "52% C 2s, 38% H 1s"], [29.9, 72.5, 2, "77% O 2s"], [278.9, 435.5, 2, "99% C 1s", "DFT's"], [522.4, 793.8, 2, "100% O 1s", "DFT's"]], "BEB_cross_section_Å²": {"8 eV": 0.0296, "10 eV": 0.363, "12 eV": 0.784, "15 eV": 2.26, "20 eV": 5.26, "30 eV": 9.18, "50 eV": 12.0, "70 eV": 12.3, "100 eV": 11.8, "200 eV": 9.05, "500 eV": 5.18, "1000 eV": 3.11}, "its_peak": {"eV": 67, "Å²": 12.4}, "BEB_rate_coefficient_for_Maxwellian_electrons_m³_per_s": {"kT = 2 eV": 5.1e-16, "kT = 3 eV": 3.4e-15, "kT = 5 eV": 2e-14, "kT = 10 eV": 9.4e-14}, "agreement": "Its first level, at 7.81 eV, is 6% above ωB97M-V's vertical ionisation energy. Its peak is 8% above that on Hartree–Fock's levels, and its rate at kT = 3 eV is 3% below theirs."}, "in_ωB97M-V": {"dipole_moment_D": 1.15, "mean_polarisability_Å³": 12.2}, "atoms_in_ωB97X-D3(BJ)_Å": "Al 0.000 0.000 0.000; C 0.243 1.577 -1.151; H -0.327 1.525 -2.080; H 1.306 1.681 -1.395; H -0.060 2.473 -0.600; Si 1.376 -0.465 2.934; O 0.835 0.021 1.478; H 0.859 -1.818 3.269; H 0.930 0.484 3.986; H 2.860 -0.514 2.934", "run_times": ["ωB97X-D3(BJ) relaxations of a neutral species, with its vibrations, and its single points in four functionals and with spin–orbit coupling, and its ions at that structure, its Hartree–Fock orbitals and its dipole in small fields, in PySCF (10 atoms): 825 s on 4 vCPUs (AMD EPYC).", "ωB97X-D3(BJ) single points of a neutral and its cation, with the neutral's Hartree–Fock orbitals and G0W0 levels, in PySCF (10 atoms): 77 s on 4 vCPUs (Intel Xeon)."]}